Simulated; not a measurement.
{"property": "core-level binding energies and their shifts (XPS)", "surface": "amorphous InGaZnO₄ with 6.9 OH per nm²", "species": "What this step leaves on the surface.", "step": "First ligand exchange, on amorphous InGaZnO₄ with 6.9 OH per nm²: AlMe₃ monomer binds at O–H and loses Me as CH₄", "equation": "O–H* + AlMe₃ → O–AlMe₂* + CH₄", "notation": "A star marks what is bound to the surface. Me is methyl. AlMe₃ arrives as a monomer. Such compounds can form dimers or chains, and the energies leave out what it takes to part those.", "molecules": ["AlMe₃, trimethylaluminium (TMA)", "CH₄, methane"], "structure_from": "r²SCAN+rVV10 in our DFT code relaxed it, after a search with a learned potential. In that functional the step's energy is -3.15 eV, where a negative one is downhill. That doesn't show that the step occurs, and the product may have lower forms.", "series": ["Core levels after a step on several surfaces: AlMe₃ monomer binds at X–H and loses Me as CH₄, changing the surface", "Core levels after a step on amorphous InGaZnO₄ with 6.9 OH per nm²: MMe₃ binds at O–H and loses Me as CH₄, changing the central atom M"], "slab": "The slab was cut from a glass that the learned potential PET-MAD-S 1.6 quenched from the melt, and that r²SCAN+rVV10 relaxed to zero stress. Its lower part is held, and carries three split water molecules. That potential placed the water, and annealed the slab, and r²SCAN+rVV10 then chose among several forms. Here its cell has 55 O, 12 Zn, 12 In, 12 Ga, 19 H, Al and 2 C in all, on 1.16 nm², which makes 0.86 of the added species per nm². This is one patch of 1.2 nm² of one glass, whose sites differ from each other and from other patches'. The clean face is metastable, as a rearranged form of a slab of 105 atoms lies about 0.4 eV lower in r²SCAN+rVV10.", "definition": "A binding energy is the energy that takes one electron out of that atom's core shell, with the other electrons relaxed and the nuclei held, as in the main line of an X-ray photoelectron spectrum (XPS). It counts from the clean face's vacuum level, with the substrate's own lines held where they are on the clean face, as spectra are aligned in practice. A measured spectrum counts from the sample's Fermi level, and so lies several eV lower, so it's the distances between the lines here, the substrate's included, that compare with one. A shift is this line less the other, so that a positive one is a higher binding energy. Its initial-state part is the change in the depth of the shell's Kohn–Sham level without a hole, and its final-state part is the rest, which is negative where the hole is better screened. Satellites, multiplets and vibrations are left out.", "method": "Plane-wave PAW DFT in VASP 6.6.1, in r²SCAN, HSE06 and PBEsol, all on that one structure, with a cutoff of 450 eV, real-space projectors, Gaussian smearing of 0.05 eV, the Γ point, and the Coulomb kernel cut off across the vacuum. The PAW files are O, Zn, In_d, Ga_d, H, Al_GW and C. Each energy is the difference of two self-consistent total energies, with and without the hole (ΔSCF). The hole is spherical and has no spin, and the rest of the core is frozen. The runs have no spin. The electron leaves the slab. Our own classical correction turns the thin slab, with a hole in every cell, into a thick solid with one hole. It treats the hole as a charge in a layered dielectric (after Komsa and Pasquarello, Phys. Rev. Lett. 110, 095505, 2013), whose permittivity is the slab's own answer to a field in r²SCAN. With a hole the bands' fillings are held, with few or no empty bands, so VASP's warnings of too few bands and of their order are expected. The energy is minimised until a step gains under 3 meV, or for at most 16 steps (twice, if those still gain over 30), in PBEsol from the ground state's orbitals, and then in each other functional from the last one's. That aims at the state which grows out of the ground state, though where the hole pulls an empty level down, electrons can drift into it. Charges are Bader's, from critic2, and count the hole's own. They're only a rough guide to a shift, since a hole makes its atom's basin swell, and the border between two atoms of one element moves easily. So a species' gain of Bader electrons overstates what the hole draws from the slab, most of all where its atom is bonded to the surface. A bond here is a distance within about 0.4 Å of the sum of two covalent radii. For H that is 0.3 Å, so a line's fragment may be named without an H that bridges to the surface.", "scale": "The calculation gives only differences, so each functional is made to match one measured line of each element, which no shift depends on: Al 2p3/2 at 72.7 eV from the Fermi level in aluminium (as given by Preobrajenski et al., 2021), with HSE06 made to match r²SCAN on AlCl3 gas instead; C 1s at 290.84 eV in CH4 gas (as given by Wang and Chong, 2025); O 1s at 539.9 eV in H2O gas (as given by Ozaki et al., 2016); Zn 2p3/2 at 1021.8 eV from the Fermi level in zinc (as given by the X-Ray Data Booklet), with HSE06 made to match r²SCAN on ZnMe2 gas instead; Ga 2p3/2 at 1116.4 eV from the Fermi level in gallium (as given by the X-Ray Data Booklet), with HSE06 made to match r²SCAN on GaMe3 gas instead; In 3d5/2 at 443.9 eV from the Fermi level in indium (as given by the X-Ray Data Booklet), with HSE06 made to match r²SCAN on InMe3 gas instead. ", "known_errors": "Our lab check was on OH, water and small molecules on oxides, half of them on TiO₂. r²SCAN missed 14 measured shifts between two lines of one element in one sample by 0.30 eV on average, or 11% of their mean size (HSE06 by 0.31 eV and PBEsol by 0.29 eV), and by 1.1 at most, and had the right sign in 14 of the 14 of 0.2 eV or more. It missed 4 distances between lines of unlike elements by 0.34 eV on average, or 0.16% (HSE06 by 0.26 eV and PBEsol by 0.53 eV), and by 0.5 at most. That met our own marks. It had no case like this one, with such a species on this sort of substrate, so these values' errors may be larger. The scale of Al, Zn, Ga and In is set in a metallic crystal, and carries over to other materials less well. On such scales r²SCAN's binding energies of gases were off from measurements by -0.1 to +0.1 eV for Sn, -1.2 to -0.3 eV for Ti, -1.1 to -0.3 eV for Cr, +0.3 to +0.4 eV for Fe and +0.2 to +0.9 eV for Co (at most 0.3%), and no other element was tested. A distance between such a line and another element's has that error too, and shifts between like compounds should be surer. On the molecules by which we chose the PAW files, r²SCAN's shifts differed on average from those of all-electron PySCF, whose whole core relaxes, by 0.15 eV for Al (6%; 6 molecules; 0.09 eV in the final-state part alone), 0.05 eV for C (1%; 10 molecules; 0.03 eV in the final-state part alone), 0.03 eV for O (2%; 8 molecules; 0.05 eV in the final-state part alone), 0.14 eV for Zn (6%; 3 molecules; 0.29 eV in the final-state part alone), 0.04 eV for Ga (2%; 4 molecules; 0.29 eV in the final-state part alone) and 0.04 eV for In (2%; 3 molecules; 0.08 eV in the final-state part alone). In tests on a few insulators and semiconductors, a line moved by 0.03 eV on average and 0.16 at most with the holes twice as far apart, at the same coverage (21 holes, in PBEsol); by 0.03 eV on average and 0.10 at most with a thicker slab (9 holes, in PBEsol); by 0.01 eV on average and 0.08 at most with a finer k-mesh (15 holes, in PBEsol); by 0.03 eV on average and 0.13 at most with a cutoff of 600 eV and exact projectors (9 holes, in r²SCAN). Between our thin slabs of one compound, the distance of the substrate's own lines from each other varies by up to about 0.4 eV (0.7 in SrTiO₃). No shift of a surface species from a free molecule was checked against measurements, and such a one also has the error of the face's vacuum level. The lines are for this coverage, and include the field of the species in the other cells. In three PBEsol tests outside metals, a quarter of the coverage moved a line by 0.14 to 0.37 eV, or 14 to 27% of the species' change to the vacuum level. A line also depends on its structure: bonds 0.02 Å shorter moved one molecule's Hf 4f by 0.22 eV.", "substrate": {"about": "Its own lines are of a hole on one atom near the clean slab's middle, which is only 5 Å under its outermost atoms, moved by their initial-state shifts to the mean of that element's atoms there.", "binding_energy_eV": {"In 3d5/2": {"r²SCAN": 448.97, "HSE06": 449.05, "PBEsol": 448.82}, "Ga 2p3/2": {"r²SCAN": 1121.72, "HSE06": 1121.84, "PBEsol": 1121.49}, "Zn 2p3/2": {"r²SCAN": 1025.85, "HSE06": 1025.97, "PBEsol": 1025.75}, "O 1s": {"r²SCAN": 534.55, "HSE06": 534.54, "PBEsol": 534.64}}, "standard_deviation_of_those_atoms'_levels_in_r²SCAN_eV": {"In": 0.35, "Ga": 0.36, "Zn": 0.21, "O": 0.43}, "electronic_permittivity_in_the_slab's_middle_in_r²SCAN": 4.0, "change_of_the_vacuum_level_from_the_clean_face's_in_r²SCAN_eV": 0.39}, "lines": [{"line": "Al 2p3/2", "atom": "Al1", "which_is": "Al in C2H6Al, bonded to 2 C, and to 2 O of the surface", "atoms_like_it_with_itself": 1, "bond_lengths_ang": {"C": [1.96, 1.97], "surface O": [1.82, 1.86]}, "height_over_the_clean_face's_outermost_heavy_atom_ang": 0.5, "binding_energy_eV": {"r²SCAN": 77.5, "HSE06": 77.46, "PBEsol": 77.38}, "shifts": [{"from": "free AlMe3's Al bonded to 3 C", "eV": {"r²SCAN": -1.84, "HSE06": -1.85, "PBEsol": -1.94}, "initial-state_part_in_r²SCAN_eV": -0.73, "final-state_part_in_r²SCAN_eV": -1.11}], "in_r²SCAN": {"bader_charge_without_and_with_the_hole_e": [2.37, 2.58], "species'_gain_of_bader_electrons_with_the_hole": 0.25, "correction_for_the_hole's_images_already_included_eV": 2.97}}, {"line": "C 1s", "atom": "C2", "which_is": "C in C2H6Al, bonded to 3 H and Al", "atoms_like_it_with_itself": 2, "bond_lengths_ang": {"H": [1.09, 1.1, 1.1], "Al": [1.96]}, "height_over_the_clean_face's_outermost_heavy_atom_ang": 1.8, "binding_energy_eV": {"r²SCAN": 287.8, "HSE06": 287.85, "PBEsol": 287.87}, "shifts": [{"from": "free AlMe3's C bonded to 3 H and Al", "eV": {"r²SCAN": -1.66, "HSE06": -1.63, "PBEsol": -1.67}, "initial-state_part_in_r²SCAN_eV": -0.79, "final-state_part_in_r²SCAN_eV": -0.87}], "in_r²SCAN": {"bader_charge_without_and_with_the_hole_e": [-0.74, -1.32], "species'_gain_of_bader_electrons_with_the_hole": 0.1, "range_of_the_like_atoms'_initial-state_shifts_from_this_one_eV": [0.0, 0.14], "correction_for_the_hole's_images_already_included_eV": 3.2}}, {"line": "O 1s", "atom": "O3", "which_is": "surface O bonded to H and In, and to Al of the species", "atoms_like_it_with_itself": 1, "bond_lengths_ang": {"H": [0.96], "In": [2.18], "species Al": [1.86]}, "height_over_the_clean_face's_outermost_heavy_atom_ang": 0.4, "binding_energy_eV": {"r²SCAN": 536.85, "HSE06": 536.83, "PBEsol": 536.8}, "shifts": [{"from": "the substrate's own line", "eV": {"r²SCAN": 2.3, "HSE06": 2.29, "PBEsol": 2.15}, "initial-state_part_in_r²SCAN_eV": 0.58, "final-state_part_in_r²SCAN_eV": 1.72}], "in_r²SCAN": {"bader_charge_without_and_with_the_hole_e": [-1.39, -0.83], "correction_for_the_hole's_images_already_included_eV": 2.93}}, {"line": "Zn 2p3/2", "atom": "Zn4", "which_is": "surface Zn bonded to 4 O", "atoms_like_it_with_itself": 1, "bond_lengths_ang": {"O": [1.88, 1.95, 2.0, 2.04]}, "height_over_the_clean_face's_outermost_heavy_atom_ang": -2.5, "binding_energy_eV": {"r²SCAN": 1026.01, "HSE06": 1026.14, "PBEsol": 1025.94}, "shifts": [{"from": "the substrate's own line", "eV": {"r²SCAN": 0.16, "HSE06": 0.17, "PBEsol": 0.19}, "initial-state_part_in_r²SCAN_eV": -0.06, "final-state_part_in_r²SCAN_eV": 0.22}], "in_r²SCAN": {"bader_charge_without_and_with_the_hole_e": [1.31, 1.91], "correction_for_the_hole's_images_already_included_eV": 2.57}}, {"line": "O 1s", "atom": "O5", "which_is": "surface O bonded to Ga and In, and to Al of the species", "atoms_like_it_with_itself": 1, "bond_lengths_ang": {"Ga": [1.81], "In": [2.12], "species Al": [1.82]}, "height_over_the_clean_face's_outermost_heavy_atom_ang": -1.2, "binding_energy_eV": {"r²SCAN": 535.31, "HSE06": 535.31, "PBEsol": 535.37}, "shifts": [{"from": "the substrate's own line", "eV": {"r²SCAN": 0.76, "HSE06": 0.77, "PBEsol": 0.72}, "initial-state_part_in_r²SCAN_eV": 0.06, "final-state_part_in_r²SCAN_eV": 0.7}], "in_r²SCAN": {"bader_charge_without_and_with_the_hole_e": [-1.4, -0.83], "correction_for_the_hole's_images_already_included_eV": 2.72}}], "agreement_of_the_functionals": {"shifts_whose_sign_they_agree_on": 5, "shifts_whose_sign_they_disagree_on": 0, "their_mean_span": "0.07 eV, or 5% of the shifts' mean size"}, "clean_face's_top_atoms'_binding_energies_in_r²SCAN_eV": ["O bonded to H, Ga and In, 2.7 Å deep: 535.99", "O bonded to H, Ga and In, 0.3 Å deep: 537.20", "Zn bonded to 4 O, 1.8 Å deep: 1026.25", "O bonded to H and Ga, 0.0 Å deep: 536.09", "O bonded to H and Ga, 0.4 Å deep: 536.46", "O bonded to H and 2 Zn, 1.8 Å deep: 536.45", "O bonded to H, In and Zn, 0.5 Å deep: 535.83"], "structure": {"about": "In Å, with z along the outward normal. The atoms with lines are numbered, and the rest of the species and the slab's nearest atoms follow.", "cell_ang": [[10.829, 0.0, 0.0], [0.318, 10.751, 0.0], [0.0, 0.0, 25.0]], "atoms": ["Al1 0.00 0.00 0.00", "C2 -0.22 1.40 1.37", "O3 -1.56 -1.00 -0.09", "Zn4 -2.76 -3.46 -2.99", "O5 -0.39 0.62 -1.66", "C 1.62 -1.12 0.04", "H 1.85 -1.59 -0.92", "H 1.59 -1.89 0.82", "H 2.49 -0.48 0.28", "H -1.01 2.12 1.13", "H -0.44 0.99 2.36", "H 0.71 1.98 1.48", "H -2.10 -1.23 0.68", "Ga 0.53 0.50 -3.22", "O -2.81 -1.58 -3.08", "O -1.66 -4.88 -2.24", "O -4.67 -4.04 -3.14", "H 1.00 -3.41 -0.65", "O -1.58 -3.43 -4.65", "In -2.39 -0.03 -1.85", "H -1.05 -4.66 -1.52", "H -3.33 1.80 0.01", "H 2.24 3.27 -0.17", "O 3.12 -2.85 -2.93", "O 2.36 0.13 -3.05", "O 0.94 -4.24 -1.14", "Zn -0.48 -5.00 -3.81", "H -2.73 -6.34 -2.66", "O 0.02 1.79 -4.40", "O 2.93 2.66 -0.46", "O 0.17 -1.14 -4.08", "Ga -5.13 -4.27 -4.90", "O -3.55 1.38 -0.82", "Ga 2.29 -4.39 -2.35", "Ga -1.29 -1.64 -5.15", "Zn -5.24 -5.14 -1.63"]}, "run_times": ["the ground state of a slab in VASP, in PBEsol and then r²SCAN and then HSE06, with its answer to a field (113 atoms): 1,705 s on 16 vCPUs (AMD EPYC).", "a core hole of a slab in VASP, in PBEsol and then r²SCAN and then HSE06, 5 runs (113 atoms): 861 to 1,310 s each on 16 vCPUs (AMD EPYC, Intel Xeon)."]}